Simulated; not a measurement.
{"formula": "ZnRhF6", "space_group": "R-3", "property": "refractive index and optical absorption", "method": {"name": "r²SCAN by independent particles, moved to HSE06's gap, without excitons, local fields, phonons or spin–orbit coupling", "program": "dft", "known_error": "We have no test on magnets, and in our tests on 54 other crystals with direct gaps over 1.2 eV, it missed the refractive index measured below the gap by 3% on average."}, "notes": ["The onsets share the error of HSE06's gap. In our one test on a magnet of a 4d or 5d metal HSE06's gap was about 2 eV wider than the measured one, and in 44 magnetic insulators of 3d metals it missed by 0.7 eV on average.", "The remaining notes are on the crystal's structure and ground state.", "r²SCAN can choose the wrong magnetic order, or give one to a crystal that really has none."], "caution": "Some of these results are doubtful; see the notes after them.", "values": {"refractive_index_at_long_wavelengths": 1.8, "electronic_permittivity": 3.25, "refractive_index_at_589_nm": 2.0, "refractive_index_at_589_nm_by_polarisation": {"across c": 1.92, "along c": 2.15}, "birefringence_at_long_wavelengths": 0.069, "birefringence_at_589_nm": 0.228, "abbe_number": null, "onset_of_direct_absorption_at_1_per_μm_eV": 2.24, "onset_above_band_gap_eV": 0.05, "onset_of_direct_absorption_at_10_per_μm_eV": 2.33, "direct_absorption_at_589_nm_per_μm": 0, "efficiency_of_an_ideal_solar_cell_0.5_μm_thick_by_direct_absorption_percent": 10.1}, "structure": {"cell": {"a": 4.979, "c": 13.662}, "sites": [["Zn", "3a", 0, 0, 0], ["Rh", "3b", 0, 0, 0.5], ["F", "18f", 0.0118, 0.3628, 0.2486]], "relaxed_in": "r²SCAN", "starting_structure": "a calculated one from the Open Quantum Materials Database"}, "ground_state": {"method": "r²SCAN", "program": "dft", "energy_above_hull_meV_per_atom": 0, "magnetic_order": "ferromagnetic", "kind_of_order_is_decided_in_this_method": false}, "notes_on_the_results": {"notes": ["Every transition is moved up by 1.87 eV, which makes the least direct gap 2.24 eV, as in HSE06. The band gap in HSE06 is 2.19 eV, and without phonons nothing is absorbed between the two.", "The transition across r²SCAN's least direct gap, at Γ, is forbidden or nearly so: its Kane energy 2|p|²/m is under 0.01 eV. No transition at that point up to 3.0 eV higher has a mean Kane energy of 1 eV. But absorption is strong just above that gap, so the transition across the least direct gap doesn't describe the edge.", "The polarisations' onsets lie close together: their spread, from where one reaches 1 per μm to where all do, is 0.01 eV.", "Up to 9 eV, the mean ε₂, smoothed by 0.1 eV, has 5 peaks, of which the lowest in energy and the most prominent are 2.0 at 2.4 eV, 3.7 at 5.0 eV, 3.2 at 6.6 eV and 5.0 at 7.8 eV.", "The mean index doesn't rise from 656 nm to 486, where it is 1.91 and 1.54, so it has no Abbe number.", "Sunlight (AM1.5G) offers 10.8 mA/cm² above the band gap of 2.19 eV, of which a film 500 nm thick on a mirror, with no reflection at its front, absorbs 5.9 by direct transitions. With only the radiative loss of a perfect absorber with that gap, a film's efficiency would be 10.1%. That is as uncertain as the absorption near the edge.", "The shift exceeds the gap that it corrects, so the strength of the absorption near the edge is uncertain. Where that absorption is strong, the index is uncertain too, even at long wavelengths. In a magnet one shift for all transitions is crude, and those within an ion's own shell, which colour many such crystals, are missing.", "The remaining notes are on the crystal's structure and ground state.", "The crystal's relaxation began in space group P-1 with 8 atoms in the primitive cell, and ended within 0.03 Å of the higher symmetry of space group R-3.", "The magnetic order is undecided, since the lowest states are too close to rank with confidence.", "The gap depends on the order: in r²SCAN and on the same k-points, another state, with opposed spins and no net moment, has a gap that is 0.06 eV wider.", "Without a U, the gap in r²SCAN of a compound with moments on an open d shell can be several times too narrow.", "The ground state leaves out spin–orbit coupling, which is strong on Rh, and can change or remove the moments, and with them the order and any gap."]}, "run_times": {"this_property": ["HSE06 single point with band energies (8 atoms, 100 k-points, bands at 9 k-points, spin-polarised): 21 s on 16 vCPUs (AMD EPYC).", "r²SCAN single point with independent-particle optics, 2 runs (8 atoms, 448 k-points, spin-polarised): 54 s (1 k-point for the optics, 15 empty bands) and 3.4 min (28 empty bands, k·p interpolation between the k-points) on 16 vCPUs (AMD EPYC).", "Together these used 74 vCPU-minutes."]}}